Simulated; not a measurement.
{"formula": "Ag2InAlSe4", "space_group": "I-4", "property": "Seebeck coefficient against doping and temperature", "of": {"carriers": "electrons"}, "method": {"name": "Boltzmann equation at a constant relaxation time, on r²SCAN's bands with spin–orbit coupling and without rVV10", "program": "The DFT code and BoltzTraP2 26.3.1"}, "notes": ["BoltzTraP2 interpolated the bands from 298 k-points that symmetry leaves distinct, and misses further points near the edges by about 3 meV.", "Each mass is that of one parabolic band with as many electrons and the same conductivity or Seebeck coefficient.", "The values without an axis are for grains of all orientations side by side.", "While one sign of carrier conducts, the coefficient depends on how the relaxation time changes with energy, and not on its length. The second set of values has scattering in proportion to the density of states, which in doped crystals missed measurements by more, nearly always falling short, and sometimes had the wrong sign.", "The highest power factor is sought among the dopings of 10¹⁷ to 10²¹ per cm³ that give the coefficient the carriers' own sign, and leave the Fermi level within 0.5 eV of the gap.", "Doping only moves the Fermi level in the static crystal's bands, which is crude at 10²¹ per cm³. Phonon drag and polarons are left out, and whether the crystal can be so doped or so heated isn't calculated.", "The remaining notes are on the crystal's structure and ground state.", "r²SCAN+rVV10 puts Cu's and Ag's filled d levels too high, so such a compound's gap is typically 0.6 to 1.1 eV too narrow, and can close."], "caution": "Some of these results are doubtful; see the notes after them.", "structure": {"cell": {"a": 6.051, "c": 11.316}, "sites": [["Ag", "2a", 0, 0, 0], ["Ag", "2c", 0, 0.5, 0.25], ["In", "2b", 0, 0, 0.5], ["Al", "2d", 0, 0.5, 0.75], ["Se", "8g", 0.2292, 0.2652, 0.632]], "relaxed_in": "r²SCAN+rVV10", "starting_structure": "a calculated one from the Materials Project"}, "values": {"net_doping_per_cm3": [1e+18, 1e+19, 1e+20, 1e+21], "seebeck_coefficient_microvolt_per_K": {"300 K": [-236, -84, -24, null], "600 K": [-327, -150, -48, null], "900 K": [-384, -199, -72, null]}, "seebeck_coefficient_with_scattering_by_density_of_states_microvolt_per_K": {"300 K": [-184, -47, -4, null], "600 K": [-268, -96, -9, null], "900 K": [-320, -137, -18, null]}, "seebeck_coefficient_by_axis_microvolt_per_K": {"a": {"300 K": [-236, -84, -24, null], "600 K": [-327, -150, -48, null], "900 K": [-384, -200, -72, null]}, "c": {"300 K": [-235, -84, -24, null], "600 K": [-326, -149, -47, null], "900 K": [-383, -198, -71, null]}}, "conductivity_over_relaxation_time_1e18_per_ohm_m_s": {"300 K": [0.2, 1.8, 12, null], "600 K": [0.18, 1.7, 12, null], "900 K": [0.17, 1.6, 11, null]}, "conductivity_over_relaxation_time_by_axis_1e18_per_ohm_m_s": {"a": {"300 K": [0.2, 1.8, 12, null], "600 K": [0.18, 1.7, 12, null], "900 K": [0.17, 1.6, 11, null]}, "c": {"300 K": [0.2, 1.8, 12, null], "600 K": [0.18, 1.7, 12, null], "900 K": [0.17, 1.6, 11, null]}}, "undoped_seebeck_coefficient_microvolt_per_K": {"600 K": -678, "900 K": -462}, "undoped_seebeck_coefficient_with_scattering_by_density_of_states_microvolt_per_K": {"600 K": -841, "900 K": -540}, "undoped_seebeck_coefficient_by_axis_microvolt_per_K": {"a": {"600 K": -683, "900 K": -461}, "c": {"600 K": -670, "900 K": -464}}, "undoped_conductivity_over_relaxation_time_1e18_per_ohm_m_s": {"600 K": 0.00024, "900 K": 0.014}, "undoped_conductivity_over_relaxation_time_by_axis_1e18_per_ohm_m_s": {"a": {"600 K": 0.00024, "900 K": 0.014}, "c": {"600 K": 0.00024, "900 K": 0.014}}, "undoped_carriers_of_each_sign_per_cm3": {"600 K": 1200000000000000.0, "900 K": 7.5e+16}, "fermi_level_above_the_conduction_band_bottom_eV": {"300 K": [0.0, 0.12, 0.44, null], "600 K": [-0.06, 0.09, 0.43, null], "900 K": [-0.15, 0.06, 0.42, null]}, "conductivity_mass_in_electron_masses": {"300 K": [0.14, 0.16, 0.24, null], "600 K": [0.15, 0.17, 0.24, null], "900 K": [0.17, 0.18, 0.25, null]}, "seebeck_mass_in_electron_masses": {"300 K": [0.13, 0.14, 0.17, null], "600 K": [0.14, 0.14, 0.17, null], "900 K": [0.14, 0.15, 0.18, null]}, "highest_power_factor_over_relaxation_time_1e10_W_per_m_K2_s": {"300 K": 1.4, "600 K": 3.8, "900 K": 6.8}, "doping_at_that_power_factor_per_cm3": {"300 K": 4e+18, "600 K": 1e+19, "900 K": 3e+19}, "seebeck_coefficient_at_that_power_factor_microvolt_per_K": {"300 K": -135, "600 K": -135, "900 K": -137}, "gap_of_these_bands_eV": 1.03}, "ground_state": {"method": "r²SCAN+rVV10", "program": "dft", "energy_above_hull_meV_per_atom": 1, "magnetic_order": "none"}, "notes_on_the_results": {"notes": ["The bands have a gap of 1.03 eV, against a gap of 1.07 eV without spin–orbit coupling.", "Within 0.3 eV of their bottom, the conduction bands have minima at Γ (one valley).", "The undoped values hang on the gap, and the coefficient above all on the assumption that electrons and holes have the same relaxation time. At 600 and 900 K they hold only for a perfect crystal, since a real one's defects can outnumber so few carriers. At 600 K the coefficient can be tens of μV/K off, since the sums count no state over 18 kT from the Fermi level. At 300 K the gap is too wide for the sums to give them.", "A null Seebeck coefficient at one doping is where the Fermi level would lie over 0.5 eV beyond the gap, which wasn't calculated."], "on_the_method": {"known_error": "In our only tests with gaps over 1 eV in r²SCAN, on three oxides and TiCoSb, whose gaps reach 2.2 eV, it fell short of all 14 measured coefficients, typically by a third."}}, "run_times": {"this_property": ["r²SCAN single point, 2 runs (8 atoms): 12 s (200 k-points) and 14 s (4×4×4 k-mesh) on 4 vCPUs.", "r²SCAN single point with band energies, 2 runs (8 atoms, 4×4×4 k-mesh): 11 s (bands at 62 k-points) and 13 s (bands at 3 k-points) on 4 vCPUs.", "r²SCAN+SOC single point with band energies, 4 runs (8 atoms, 4×4×4 k-mesh): from 13 s (bands at 21 k-points) to 49 s (bands at 149 k-points) on 16 vCPUs (AMD EPYC), summing to 2.1 min.", "BoltzTraP2, band interpolation and Boltzmann transport (8 atoms, 10 bands, 298 irreducible k-points): 15 s on 4 vCPUs (AMD EPYC).", "BoltzTraP2, band interpolation and search for valleys (8 atoms, 10 bands, 298 irreducible k-points): 13 s on 4 vCPUs (AMD EPYC).", "Together these used 39 vCPU-minutes."]}}